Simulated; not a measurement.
{"formula": "In4Sn3O12", "space_group": "P1", "property": "surface energy and band edges", "of": {"face": "(0 0 1)", "terminations": ["half a plane of InO2, with O at 0.45 Å beneath it as cut", "half a plane of InO2, with 2 O at 1.08 Å beneath it as cut"]}, "method": {"name": "r²SCAN on a slab", "program": "dft"}, "notes": ["The cut leaves half of one plane on each side, and a face that ends in a whole plane can have very different values.", "The slab's two sides differ, so its energy and stress are their means, and any pair of numbers is in the order of the terminations.", "The slab is bare and stoichiometric. A learned potential (PET-OMat) chose its cut.", "The values leave out spin–orbit coupling.", "The remaining notes are on the crystal's structure and ground state.", "The gap of an oxide of Zn, Cd, In or tetravalent Sn in r²SCAN is often half the real one."], "caution": "Some of these results are doubtful; see the notes after them.", "structure": {"cell": {"a": 6.214, "b": 6.28, "c": 12.418, "alpha": 99.69, "beta": 99.26, "gamma": 99.4}, "sites": [["In", "1a", 0, 0, 0], ["In", "1a", 0.0014, 0.0001, 0.5053], ["In", "1a", 0.0874, 0.2599, 0.2806], ["In", "1a", 0.2528, 0.5538, 0.0445], ["In", "1a", 0.5366, 0.1795, 0.6495], ["In", "1a", 0.7051, 0.4706, 0.9129], ["In", "1a", 0.7098, 0.4728, 0.4164], ["In", "1a", 0.79, 0.7312, 0.6952], ["Sn", "1a", 0.0821, 0.2639, 0.7804], ["Sn", "1a", 0.2546, 0.5438, 0.5466], ["Sn", "1a", 0.3961, 0.8681, 0.8461], ["Sn", "1a", 0.3989, 0.8659, 0.3477], ["Sn", "1a", 0.5314, 0.1893, 0.147], ["Sn", "1a", 0.7909, 0.7311, 0.1917], ["O", "1a", 0.0806, 0.9118, 0.2917], ["O", "1a", 0.0861, 0.9382, 0.8072], ["O", "1a", 0.2168, 0.2991, 0.6443], ["O", "1a", 0.2191, 0.2773, 0.1373], ["O", "1a", 0.2939, 0.5526, 0.8727], ["O", "1a", 0.2999, 0.5591, 0.3832], ["O", "1a", 0.3417, 0.9788, 0.5006], ["O", "1a", 0.3511, 0.9564, 0.01], ["O", "1a", 0.4379, 0.7722, 0.684], ["O", "1a", 0.4612, 0.7522, 0.1928], ["O", "1a", 0.4808, 0.1815, 0.8179], ["O", "1a", 0.4924, 0.1754, 0.3099], ["O", "1a", 0.5633, 0.452, 0.5561], ["O", "1a", 0.5738, 0.4406, 0.0571], ["O", "1a", 0.7076, 0.8056, 0.8861], ["O", "1a", 0.7156, 0.8106, 0.3901], ["O", "1a", 0.7977, 0.0399, 0.1412], ["O", "1a", 0.808, 0.4504, 0.2523], ["O", "1a", 0.8265, 0.0466, 0.6458], ["O", "1a", 0.8275, 0.4453, 0.7567], ["O", "1a", 0.9671, 0.6919, 0.0608], ["O", "1a", 0.9795, 0.2852, 0.9337], ["O", "1a", 0.9858, 0.6834, 0.5573], ["O", "1a", 0.9874, 0.2875, 0.4392]], "relaxed_in": "r²SCAN", "starting_structure": "a calculated one from the Materials Project", "slab": {"atoms": 152, "thickness_A": 24.0, "surface_cell": {"a": 6.28, "b": 12.43, "gamma": 80.6}}}, "values": {"mean_surface_energy_J_per_m2": null, "ionisation_energy_eV": null, "electron_affinity_eV": null}, "ground_state": {"method": "r²SCAN", "program": "dft", "energy_above_hull_meV_per_atom": 39, "magnetic_order": "none"}, "notes_on_the_results": {"notes": ["As cut, the slab has an electric field inside, from a polar cut or from charge that passes between its sides, and it wasn't relaxed. Another termination of this face needn't have one. Such a field tilts a slab's levels, and makes its energy depend on its thickness. So its figures are unreliable, and none is given as a value.", "The cut breaks 14.3 In–O (2.11 to 2.37 Å) and 6.5 Sn–O (2.03 to 2.20 Å) bonds per nm², besides 1.3 In–O (2.65 Å) contacts, for the two new faces together."], "on_the_method": {"known_error": "None applies, since it gives no value."}}, "run_times": {"this_property": ["The learned potential PET-OMat, first guess at the structure, which DFT may not use (38 atoms): 19 s on 4 vCPUs (AMD EPYC).", "The learned potential PET-OMat, screening and relaxations of candidate slabs, 7 runs: from 10 s (at most 128 atoms) to 15 min (at most 128 atoms, 12 faces) on 16 vCPUs, summing to 37 min.", "r²SCAN single point, 32 runs: from 14 s (38 atoms, 32 k-points) to 10 min (152 atoms, 45 k-points, cell with vacuum) on 16 vCPUs (AMD EPYC), summing to 78 min.", "r²SCAN single point (228 atoms, 27 k-points, cell with vacuum): 12 min on 32 vCPUs (AMD EPYC).", "r²SCAN relaxation in a fixed cell, 6 runs (cell with vacuum, 6 steps): from 37 s (76 atoms, 6 k-points) to 4.8 min (228 atoms, 4 k-points) on 16 vCPUs (AMD EPYC), summing to 13 min.", "r²SCAN single point with band energies, 5 runs: from 13 s (38 atoms, 18 k-points, bands at 1 k-point) to 12 min (228 atoms, 10 k-points, bands at 11 k-points, cell with vacuum) on 16 vCPUs (AMD EPYC), summing to 17 min.", "HSE06 single point with band energies (38 atoms, 24 k-points, bands at 2 k-points): 57 s on 32 vCPUs (AMD EPYC).", "HSE06 single point, 3 runs (cell with vacuum): from 46 s (76 atoms, 2 k-points) to 8.6 min (152 atoms, 3 k-points) on 16 vCPUs (AMD EPYC), summing to 10 min.", "Together these used 48 vCPU-hours.", "These runs were for 8 cuts of its faces together."]}}